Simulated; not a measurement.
{"material": "amorphous C₅₄H₃₇Si₉ at 2.378 g/cm³", "nominal_atomic_percent": {"C": 54.0, "H": 37.0, "Si": 9.0}, "how_its_cells_were_made": "Learned potentials (NEPs) cooled 6 melts of about 135 atoms (starting temperature 4000 K) at 8.8 to 140 K/ps, at the stated density. Of several coolings of each, the amorphous one of lowest energy was annealed by the learned potential PET-MAD. The amorphous ones were 6 from NEP89. VASP, in r²SCAN+rVV10 without spin, then relaxed each glass's atoms at 0 K. Springs hindered gas molecules from forming while it was hot. The density is an input. So fast a quench leaves far more dangling bonds than a real film has, and the composition may really crystallise or unmix.", "cell": "Number 4 of 6. One cell's values scatter about the glass's.", "atoms_in_the_cell": {"C": 73, "H": 50, "Si": 13}, "structure": {"method": "A learned potential's quench, last relaxed in r²SCAN+rVV10 by our DFT code.", "cubic_cell_side_angstrom": 9.663, "positions_angstrom": {"C": [[9.33, 6.12, 0.26], [3.44, 7.91, 9.36], [0.83, 3.94, 8.96], [7.78, 3.56, 1.23], [9.13, 2.43, 3.96], [9.64, 7.27, 7.44], [2.87, 0.19, 4.66], [1.59, 7.49, 5.56], [5.04, 6.86, 6.89], [3.74, 4.0, 4.97], [8.0, 3.32, 4.11], [6.3, 8.33, 4.37], [0.94, 8.37, 4.8], [1.62, 1.63, 8.28], [9.49, 5.26, 3.57], [4.32, 9.61, 6.55], [2.99, 3.24, 1.74], [0.78, 0.66, 3.39], [3.17, 3.51, 8.5], [7.09, 1.94, 6.19], [7.48, 0.47, 5.88], [3.02, 7.62, 5.75], [2.31, 1.98, 1.73], [5.09, 9.6, 0.31], [9.41, 9.29, 9.08], [1.22, 1.85, 2.61], [5.59, 5.72, 7.65], [6.11, 1.52, 1.68], [6.25, 0.21, 0.99], [3.53, 1.48, 4.35], [8.83, 6.42, 2.89], [5.52, 2.64, 9.19], [8.69, 4.57, 4.67], [6.82, 2.77, 4.93], [1.53, 5.33, 6.96], [4.98, 2.14, 0.88], [2.97, 5.03, 4.11], [3.6, 6.72, 6.73], [9.01, 1.09, 8.86], [0.69, 5.02, 8.15], [0.21, 7.32, 2.24], [9.44, 1.2, 4.41], [3.45, 9.04, 5.7], [0.82, 6.53, 6.36], [7.13, 8.85, 1.48], [7.17, 9.07, 6.97], [4.32, 3.27, 1.54], [3.0, 2.66, 5.14], [5.17, 4.43, 1.78], [0.23, 1.48, 7.69], [0.43, 8.74, 7.81], [1.92, 3.03, 8.62], [4.8, 5.34, 8.86], [1.68, 9.45, 4.16], [0.29, 0.3, 6.75], [3.56, 4.89, 8.36], [2.94, 5.66, 7.33], [2.18, 6.11, 1.08], [4.38, 2.66, 8.19], [9.41, 6.09, 8.43], [0.49, 4.27, 2.57], [7.33, 3.53, 2.72], [7.35, 2.29, 1.91], [6.7, 0.06, 4.63], [8.97, 0.3, 5.53], [6.13, 4.43, 2.93], [0.43, 2.9, 3.01], [3.32, 7.1, 0.98], [2.88, 0.85, 1.14], [0.82, 6.83, 0.95], [4.87, 8.4, 9.23], [4.16, 0.93, 0.65], [9.14, 8.55, 4.94]], "H": [[7.94, 1.22, 8.67], [7.82, 2.45, 6.82], [6.24, 6.51, 1.09], [8.08, 6.08, 2.18], [7.99, 9.24, 2.01], [2.79, 8.79, 9.32], [8.58, 8.65, 9.35], [7.22, 0.48, 3.77], [5.59, 7.65, 9.56], [1.95, 2.83, 4.9], [3.11, 7.31, 8.53], [5.75, 0.57, 4.68], [0.09, 6.1, 5.68], [8.42, 6.62, 0.56], [1.0, 7.52, 2.96], [3.01, 2.39, 6.19], [6.55, 5.44, 2.94], [1.67, 0.99, 9.16], [4.58, 1.4, 4.62], [9.23, 1.69, 0.08], [0.16, 0.03, 2.74], [1.51, 8.71, 7.97], [1.26, 0.37, 6.29], [5.47, 4.81, 7.02], [0.65, 5.75, 4.09], [7.41, 8.09, 0.76], [1.53, 4.46, 6.29], [7.68, 9.31, 7.89], [1.07, 7.69, 0.35], [4.06, 1.63, 8.05], [9.41, 4.18, 5.4], [9.61, 2.41, 7.19], [2.27, 5.48, 0.18], [8.27, 6.96, 3.64], [8.62, 8.56, 3.99], [9.4, 8.26, 2.0], [4.57, 0.97, 6.35], [6.25, 1.91, 8.85], [5.67, 1.3, 2.67], [0.43, 9.26, 0.27], [2.29, 9.61, 1.13], [6.31, 2.12, 4.22], [8.16, 1.63, 2.19], [2.37, 1.23, 7.61], [6.18, 1.91, 6.78], [2.06, 5.22, 4.68], [3.53, 1.68, 3.3], [3.67, 4.43, 5.97], [4.79, 3.0, 7.23], [7.26, 7.06, 8.66]], "Si": [[3.77, 6.69, 4.15], [6.38, 4.21, 0.1], [4.84, 6.0, 0.93], [9.41, 4.29, 0.8], [5.9, 8.01, 2.69], [5.44, 8.57, 7.46], [3.7, 8.15, 2.46], [5.61, 4.19, 4.72], [7.43, 5.62, 8.16], [5.78, 6.85, 5.16], [2.27, 4.75, 2.41], [8.2, 7.64, 6.3], [7.52, 5.43, 5.84]]}}, "density": {"method": "It's an input.", "g_per_cm3": 2.38}, "pressure": {"method": "The static pressure at that density, in r²SCAN+rVV10 by our DFT code.", "known_error": "It was within 1.5 GPa of VASP's in 19 films. It depends on the quench, and isn't a prediction of a deposited film's stress.", "caution": "Some of these results are doubtful; see the notes after them.", "gpa": 15.1, "notes_on_the_results": {"caution": ["At this density the quenched network is strongly compressed, so the values below aren't those of a film that is free of stress."]}}, "thermal_conductivity": {"method": "Calculated by the harmonic theory of Allen and Feldman, in r²SCAN+rVV10 without spin, by our plane-wave PAW DFT code. That relaxed the cell's atoms again at its volume, to 0.003 eV/Å, and found its force constants by perturbation theory, at 500 eV and the k-point (¼, ¼, ¼). They were interpolated to 4×4×4 wavevectors. The long-ranged forces of the Born charges are left out in this cell, where the filled and empty levels at that k-point, which may be a defect's, lie within 0.5 eV, and the levels there are smeared by 0.05 eV. A mode's diffusivity sums its couplings to the others by the heat flux, and we gave that sum's delta function a Gaussian's standard deviation of 2.4 meV, which is four spacings of the lower half of the modes. The modes have Bose–Einstein statistics, and the structure is frozen at every temperature. Anharmonicity, the long free paths of sound waves, any electrons' heat and a film's interfaces are left out.", "known_error": "It failed its check, and can read far too low. For 17 films of silicon nitride, silicon and carbon at room temperature, it gave a median 0.7 of the measured value, and 0.4 to 1.0 for eight in ten. It told them apart no better than one constant does. Hydrogenated silicon came out at a third of the measured value, and a bulk diamond-like carbon at under a tenth. Three carbon films read 0.8 to 1.5 at room temperature, and 0.4 to 0.9 at 100 K.", "cautions": ["Some of these results are doubtful; see the notes after them."], "at_300_k_w_per_m_k": 1.06, "along_x_y_and_z_at_300_k_w_per_m_k": [1.11, 1.18, 0.907], "by_temperature_w_per_m_k": {"100 K": 0.379, "150 K": 0.608, "200 K": 0.795, "250 K": 0.945, "300 K": 1.06, "400 K": 1.24, "500 K": 1.36, "600 K": 1.43}, "notes_on_the_results": {"cautions": ["In this cell, halving or doubling the Gaussian changes the value at 100 K by 18%."]}}, "run_times": ["r²SCAN+rVV10 relaxation, perturbation theory and Allen–Feldman sums in our DFT code (136 atoms): 593 s on 16 vCPUs (AMD EPYC)."]}